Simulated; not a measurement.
{"formula": "Zr4Co2In4Sn", "space_group": "P2/m", "property": "altermagnetism and spin splitting", "method": {"name": "r²SCAN", "program": "dft", "known_error": "Its classing of a given order agreed with a second analysis for all 137 antiferromagnets in our tests, so it is as sure as the calculated order and structure."}, "notes": ["In the calculated order, spins are opposed in all of the Co–Co pairs at 2.61 Å and in none at 3.26 Å. The real crystal's pattern can be another.", "The values leave out spin–orbit coupling.", "The remaining notes are on the crystal's structure and ground state.", "r²SCAN puts the magnetic metals Cr, Fe and Co too low in energy beside many of their compounds, so one that has been made can seem unstable, most of all where that element is among its competing phases.", "r²SCAN can give a metal moments that are too large, or that the real one lacks, and can choose the wrong order."], "structure": {"cell": {"a": 7.446, "b": 3.258, "c": 9.246, "beta": 95.11}, "sites": [["Zr", "2m", 0.2948, 0, 0.559], ["Zr", "2m", 0.3144, 0, 0.149], ["Co", "2n", 0.4259, 0.5, 0.3667], ["In", "2n", 0.042, 0.5, 0.3315], ["In", "2n", 0.3415, 0.5, 0.8522], ["Sn", "1b", 0, 0.5, 0]], "relaxed_in": "r²SCAN", "starting_structure": "a calculated one, made by putting other elements into a structure from the Materials Project or the Crystallography Open Database and relaxing it with the learned potential PET-OMat"}, "values": {"is_altermagnet": false, "largest_spin_moment_within_a_sphere_μB": 1.24}, "ground_state": {"method": "r²SCAN", "program": "dft", "energy_above_hull_meV_per_atom": 22, "magnetic_order": "antiferromagnetic"}, "notes_on_the_results": {"notes": ["It isn't an altermagnet, since a translation takes one spin's atoms to the other's, which makes the two spins' bands the same at every k-point. None of the orders that were searched is one."]}}